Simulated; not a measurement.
{"material": "amorphous Zn₀.₆Ti₀.₄O₁.₀₂N₀.₂₅ on 4H-SiC", "family": "amorphous insulators on GaN and silicon carbide", "design": {"channel": "4H-SiC", "host": "Zn", "guest": "Ti", "share": 0.4, "nitrogen": 0.2}, "what": "one periodic stack of amorphous Zn₀.₆Ti₀.₄O₁.₀₂N₀.₂₅ and 4H-SiC(0001), with two interfaces", "formula": "Ti20Zn30C120H24N14O61Si120", "method": "Quenched from the melt with the learned potential PET-MAD, and partly relaxed in r²SCAN with the channel's inner planes held. The barriers use this stack's line-up, HSE06 edges for the channel, and dielectric-dependent PBE0 edges for the vibrating glass. The channel is two mirrored halves, whose backs are capped with hydrogen and face each other across a gap.", "check_against_measurements": {"summary": "Barriers for holes were compared with 18 photoemission values from three groups, mostly of simple oxides on GaN. A change of insulator within one group's values was 0.63 eV off, against 1.03 eV for predicting no change, but among the metal oxides alone it was hardly better than predicting no change. Barriers for electrons failed the same check (1.6 eV off, no better than no change), and oxynitrides, the interface's own dipole and the other properties are unchecked.", "properties": {"barrier for holes": {"bar": "missed, with an error in a change of 0.63 eV, where 0.5 was allowed and predicting no change gives 1.03", "least_change_taken_as_resolved": "0.65 eV"}}, "failed": {"barrier for electrons": "an error in a change of 1.63 eV, against a bar of 0.50 and 1.60 for predicting no change"}}, "known_limit": "Against 12 measured cases on GaN and SiC, ten of this method's conduction edges were within about 0.8 eV, as often high as low. MgO's was about 3 eV too low, and that of an oxide of Al and Ti 1.5 eV too high. So a change in the barrier for electrons between insulators was no better than predicting none.", "caveats": ["By our own rule, a cell is partly crystallised if its cations' strongest Bragg peak is over half a perfect crystal's. Glassy ones have 0.15 to 0.4 of it, and some lie between.", "The hybrid's gaps of these glasses can miss those of real films by about 2 eV either way. Silica's is 9.9 eV against a measured 8.9 (Afanas'ev and Stesmans, 2000), and MgO's barriers on GaN are 2.3 eV for holes and 0.1 for electrons, against a measured 1.2 and 2.8 (Supardan and colleagues, 2019)."], "quench_ps": 13.8, "partly_crystallised": false, "strongest_bragg_peak_of_the_cations": 0.324, "barriers_ev": {"electrons": 0.012, "holes": 0.841}, "r2scan_gap_at_one_k_point_ev": 0.099, "largest_force_left_ev_angstrom": 0.093, "structure_from_learned_potential": {"lattice_angstrom": [[9.228, 5.328, 0.0], [-9.228, 5.328, 0.0], [0.0, 0.0, 45.586]], "sites_fractional": [["Si", 0.9984, 0.5008, 0.6007], ["Si", 0.1659, 0.8352, 0.6007], ["Si", 0.998, 0.0007, 0.6019], ["Si", 0.1648, 0.3356, 0.6019], ["Si", 0.3362, 0.6713, 0.6018], ["Si", 0.3298, 0.1687, 0.6015], ["Si", 0.5012, 0.5014, 0.6013], ["Si", 0.6613, 0.8337, 0.6023], ["Si", 0.4994, 0.0018, 0.6017], ["Si", 0.6664, 0.3345, 0.6008], ["Si", 0.8325, 0.6685, 0.601], ["Si", 0.832, 0.1714, 0.6011], ["C", 0.1666, 0.6682, 0.5878], ["C", 0.3325, 0.0022, 0.5877], ["C", 0.1629, 0.1681, 0.5879], ["C", 0.3328, 0.5013, 0.5882], ["C", 0.4995, 0.836, 0.5871], ["C", 0.4989, 0.3338, 0.5876], ["C", 0.6662, 0.6698, 0.5877], ["C", 0.8312, 0.0013, 0.5889], ["C", 0.6656, 0.168, 0.5872], ["C", 0.8326, 0.502, 0.5872], ["C", 0.9993, 0.8358, 0.5876], ["C", 0.9994, 0.3349, 0.5873], ["Si", 0.1669, 0.667, 0.5461], ["Si", 0.3334, 0.0004, 0.5462], ["Si", 0.1658, 0.1669, 0.5462], ["Si", 0.3331, 0.5001, 0.5464], ["Si", 0.5, 0.8337, 0.546], ["Si", 0.4997, 0.3332, 0.5461], ["Si", 0.6664, 0.6674, 0.5462], ["Si", 0.8328, 0.0001, 0.5465], ["Si", 0.6664, 0.1667, 0.5459], ["Si", 0.8331, 0.5003, 0.5459], ["Si", 0.9999, 0.834, 0.546], ["Si", 1.0, 0.3335, 0.5459], ["C", 0.1667, 0.5, 0.5322], ["C", 0.3333, 0.8333, 0.5322], ["C", 0.1667, 1.0, 0.5322], ["C", 0.3333, 0.3333, 0.5322], ["C", 0.5, 0.6667, 0.5322], ["C", 0.5, 0.1667, 0.5322], ["C", 0.6667, 0.5, 0.5322], ["C", 0.8333, 0.8333, 0.5322], ["C", 0.6667, 1.0, 0.5322], ["C", 0.8333, 0.3333, 0.5322], ["C", 0.0, 0.6667, 0.5322], ["C", 0.0, 0.1667, 0.5322], ["Si", 0.1667, 0.5, 0.4907], ["Si", 0.3333, 0.8333, 0.4907], ["Si", 0.1667, 1.0, 0.4907], ["Si", 0.3333, 0.3333, 0.4907], ["Si", 0.5, 0.6667, 0.4907], ["Si", 0.5, 0.1667, 0.4907], ["Si", 0.6667, 0.5, 0.4907], ["Si", 0.8333, 0.8333, 0.4907], ["Si", 0.6667, 1.0, 0.4907], ["Si", 0.8333, 0.3333, 0.4907], ["Si", 0.0, 0.6667, 0.4907], ["Si", 0.0, 0.1667, 0.4907], ["C", 0.1667, 0.6667, 0.4768], ["C", 0.3333, 0.0, 0.4768], ["C", 0.1667, 0.1667, 0.4768], ["C", 0.3333, 0.5, 0.4768], ["C", 0.5, 0.8333, 0.4768], ["C", 0.5, 0.3333, 0.4768], ["C", 0.6667, 0.6667, 0.4768], ["C", 0.8333, 0.0, 0.4768], ["C", 0.6667, 0.1667, 0.4768], ["C", 0.8333, 0.5, 0.4768], ["C", 0.0, 0.8333, 0.4768], ["C", 0.0, 0.3333, 0.4768], ["Si", 0.1667, 0.6667, 0.4354], ["Si", 0.3333, 0.0, 0.4354], ["Si", 0.1667, 0.1667, 0.4354], ["Si", 0.3333, 0.5, 0.4354], ["Si", 0.5, 0.8333, 0.4354], ["Si", 0.5, 0.3333, 0.4354], ["Si", 0.6667, 0.6667, 0.4354], ["Si", 0.8333, 0.0, 0.4354], ["Si", 0.6667, 0.1667, 0.4354], ["Si", 0.8333, 0.5, 0.4354], ["Si", 0.0, 0.8333, 0.4354], ["Si", 0.0, 0.3333, 0.4354], ["C", 1.0, 0.5, 0.4218], ["C", 0.1667, 0.8333, 0.4218], ["C", 0.0, 0.0, 0.4218], ["C", 0.1667, 0.3333, 0.4218], ["C", 0.3333, 0.6667, 0.4218], ["C", 0.3333, 0.1667, 0.4218], ["C", 0.5, 0.5, 0.4218], ["C", 0.6667, 0.8333, 0.4218], ["C", 0.5, 1.0, 0.4218], ["C", 0.6667, 0.3333, 0.4218], ["C", 0.8333, 0.6667, 0.4218], ["C", 0.8333, 0.1667, 0.4218], ["Si", 1.0, 0.5, 0.3802], ["Si", 0.1667, 0.8333, 0.3802], ["Si", 0.0, 0.0, 0.3802], ["Si", 0.1667, 0.3333, 0.3802], ["Si", 0.3333, 0.6667, 0.3802], ["Si", 0.3333, 0.1667, 0.3802], ["Si", 0.5, 0.5, 0.3802], ["Si", 0.6667, 0.8333, 0.3802], ["Si", 0.5, 1.0, 0.3802], ["Si", 0.6667, 0.3333, 0.3802], ["Si", 0.8333, 0.6667, 0.3802], ["Si", 0.8333, 0.1667, 0.3802], ["C", 0.1667, 0.6667, 0.3664], ["C", 0.3333, 0.0, 0.3664], ["C", 0.1667, 0.1667, 0.3664], ["C", 0.3333, 0.5, 0.3664], ["C", 0.5, 0.8333, 0.3664], ["C", 0.5, 0.3333, 0.3664], ["C", 0.6667, 0.6667, 0.3664], ["C", 0.8333, 0.0, 0.3664], ["C", 0.6667, 0.1667, 0.3664], ["C", 0.8333, 0.5, 0.3664], ["C", 0.0, 0.8333, 0.3664], ["C", 0.0, 0.3333, 0.3664], ["H", 0.1667, 0.6667, 0.3429], ["H", 0.3333, 0.0, 0.3429], ["H", 0.1667, 0.1667, 0.3429], ["H", 0.3333, 0.5, 0.3429], ["H", 0.5, 0.8333, 0.3429], ["H", 0.5, 0.3333, 0.3429], ["H", 0.6667, 0.6667, 0.3429], ["H", 0.8333, 0.0, 0.3429], ["H", 0.6667, 0.1667, 0.3429], ["H", 0.8333, 0.5, 0.3429], ["H", 0.0, 0.8333, 0.3429], ["H", 0.0, 0.3333, 0.3429], ["Si", 0.999, 0.5023, 0.0004], ["Si", 0.1667, 0.8373, 0.9996], ["Si", 0.9969, 0.9986, 0.9981], ["Si", 0.1666, 0.3358, 0.0006], ["Si", 0.3323, 0.6693, 0.0015], ["Si", 0.3368, 0.1706, 0.9989], ["Si", 0.4985, 0.5029, 0.9998], ["Si", 0.6661, 0.8348, 0.0], ["Si", 0.5016, 0.0041, 0.0002], ["Si", 0.6675, 0.335, 0.9984], ["Si", 0.8288, 0.6644, 0.9978], ["Si", 0.8322, 0.1685, 0.0], ["C", 0.1655, 0.6693, 0.0141], ["C", 0.3339, 0.0025, 0.0139], ["C", 0.1656, 0.1668, 0.0134], ["C", 0.3327, 0.5022, 0.0146], ["C", 0.5, 0.8358, 0.0142], ["C", 0.5017, 0.3372, 0.0135], ["C", 0.6657, 0.668, 0.0136], ["C", 0.8329, 0.001, 0.0138], ["C", 0.6666, 0.1694, 0.0142], ["C", 0.8325, 0.5012, 0.0138], ["C", 0.997, 0.8326, 0.0129], ["C", 0.0002, 0.3359, 0.0138], ["Si", 0.1661, 0.6673, 0.0553], ["Si", 0.3334, 0.0007, 0.055], ["Si", 0.1664, 0.1667, 0.0547], ["Si", 0.333, 0.4997, 0.0555], ["Si", 0.5003, 0.834, 0.0553], ["Si", 0.5006, 0.3339, 0.0547], ["Si", 0.6669, 0.6668, 0.0548], ["Si", 0.8334, 1.0, 0.0549], ["Si", 0.6665, 0.1674, 0.055], ["Si", 0.8329, 0.5003, 0.0548], ["Si", 0.9992, 0.8331, 0.0544], ["Si", 0.0003, 0.3336, 0.0552], ["C", 0.1667, 0.5, 0.0689], ["C", 0.3333, 0.8333, 0.0689], ["C", 0.1667, 1.0, 0.0689], ["C", 0.3333, 0.3333, 0.0689], ["C", 0.5, 0.6667, 0.0689], ["C", 0.5, 0.1667, 0.0689], ["C", 0.6667, 0.5, 0.0689], ["C", 0.8333, 0.8333, 0.0689], ["C", 0.6667, 1.0, 0.0689], ["C", 0.8333, 0.3333, 0.0689], ["C", 0.0, 0.6667, 0.0689], ["C", 0.0, 0.1667, 0.0689], ["Si", 0.1667, 0.5, 0.1105], ["Si", 0.3333, 0.8333, 0.1105], ["Si", 0.1667, 1.0, 0.1105], ["Si", 0.3333, 0.3333, 0.1105], ["Si", 0.5, 0.6667, 0.1105], ["Si", 0.5, 0.1667, 0.1105], ["Si", 0.6667, 0.5, 0.1105], ["Si", 0.8333, 0.8333, 0.1105], ["Si", 0.6667, 1.0, 0.1105], ["Si", 0.8333, 0.3333, 0.1105], ["Si", 0.0, 0.6667, 0.1105], ["Si", 0.0, 0.1667, 0.1105], ["C", 0.1667, 0.6667, 0.1243], ["C", 0.3333, 0.0, 0.1243], ["C", 0.1667, 0.1667, 0.1243], ["C", 0.3333, 0.5, 0.1243], ["C", 0.5, 0.8333, 0.1243], ["C", 0.5, 0.3333, 0.1243], ["C", 0.6667, 0.6667, 0.1243], ["C", 0.8333, 0.0, 0.1243], ["C", 0.6667, 0.1667, 0.1243], ["C", 0.8333, 0.5, 0.1243], ["C", 0.0, 0.8333, 0.1243], ["C", 0.0, 0.3333, 0.1243], ["Si", 0.1667, 0.6667, 0.1657], ["Si", 0.3333, 0.0, 0.1657], ["Si", 0.1667, 0.1667, 0.1657], ["Si", 0.3333, 0.5, 0.1657], ["Si", 0.5, 0.8333, 0.1657], ["Si", 0.5, 0.3333, 0.1657], ["Si", 0.6667, 0.6667, 0.1657], ["Si", 0.8333, 0.0, 0.1657], ["Si", 0.6667, 0.1667, 0.1657], ["Si", 0.8333, 0.5, 0.1657], ["Si", 0.0, 0.8333, 0.1657], ["Si", 0.0, 0.3333, 0.1657], ["C", 1.0, 0.5, 0.1794], ["C", 0.1667, 0.8333, 0.1794], ["C", 0.0, 0.0, 0.1794], ["C", 0.1667, 0.3333, 0.1794], ["C", 0.3333, 0.6667, 0.1794], ["C", 0.3333, 0.1667, 0.1794], ["C", 0.5, 0.5, 0.1794], ["C", 0.6667, 0.8333, 0.1794], ["C", 0.5, 1.0, 0.1794], ["C", 0.6667, 0.3333, 0.1794], ["C", 0.8333, 0.6667, 0.1794], ["C", 0.8333, 0.1667, 0.1794], ["Si", 1.0, 0.5, 0.2209], ["Si", 0.1667, 0.8333, 0.2209], ["Si", 0.0, 0.0, 0.2209], ["Si", 0.1667, 0.3333, 0.2209], ["Si", 0.3333, 0.6667, 0.2209], ["Si", 0.3333, 0.1667, 0.2209], ["Si", 0.5, 0.5, 0.2209], ["Si", 0.6667, 0.8333, 0.2209], ["Si", 0.5, 1.0, 0.2209], ["Si", 0.6667, 0.3333, 0.2209], ["Si", 0.8333, 0.6667, 0.2209], ["Si", 0.8333, 0.1667, 0.2209], ["C", 0.1667, 0.6667, 0.2348], ["C", 0.3333, 0.0, 0.2348], ["C", 0.1667, 0.1667, 0.2348], ["C", 0.3333, 0.5, 0.2348], ["C", 0.5, 0.8333, 0.2348], ["C", 0.5, 0.3333, 0.2348], ["C", 0.6667, 0.6667, 0.2348], ["C", 0.8333, 0.0, 0.2348], ["C", 0.6667, 0.1667, 0.2348], ["C", 0.8333, 0.5, 0.2348], ["C", 0.0, 0.8333, 0.2348], ["C", 0.0, 0.3333, 0.2348], ["H", 0.1667, 0.6667, 0.2582], ["H", 0.3333, 0.0, 0.2582], ["H", 0.1667, 0.1667, 0.2582], ["H", 0.3333, 0.5, 0.2582], ["H", 0.5, 0.8333, 0.2582], ["H", 0.5, 0.3333, 0.2582], ["H", 0.6667, 0.6667, 0.2582], ["H", 0.8333, 0.0, 0.2582], ["H", 0.6667, 0.1667, 0.2582], ["H", 0.8333, 0.5, 0.2582], ["H", 0.0, 0.8333, 0.2582], ["H", 0.0, 0.3333, 0.2582], ["O", 0.8337, 0.6686, 0.6368], ["Zn", 0.672, 0.5009, 0.6577], ["Zn", 0.8882, 0.2133, 0.8771], ["N", 0.3642, 0.8836, 0.8119], ["O", 0.834, 0.1715, 0.965], ["Zn", 0.9162, 0.6178, 0.7783], ["Ti", 0.9818, 0.3561, 0.6673], ["O", 0.6941, 0.7299, 0.8572], ["O", 0.5669, 0.8864, 0.8515], ["N", 0.0, 0.0038, 0.9604], ["Ti", 0.5212, 0.5121, 0.8709], ["Zn", 0.0737, 0.437, 0.8231], ["Zn", 0.0137, 0.5751, 0.8803], ["O", 0.4465, 0.1617, 0.9106], ["O", 0.3092, 0.263, 0.7434], ["Ti", 0.2384, 0.7737, 0.781], ["Ti", 0.6465, 0.1695, 0.6636], ["O", 0.652, 0.8409, 0.6388], ["Ti", 0.3715, 0.1548, 0.7653], ["O", 0.5789, 0.1773, 0.8563], ["Zn", 0.8461, 0.0204, 0.9411], ["N", 0.0174, 0.7867, 0.7003], ["O", 0.2386, 0.0835, 0.6937], ["N", 0.5026, 0.0062, 0.6395], ["O", 0.246, 0.7243, 0.8604], ["O", 0.0017, 0.4967, 0.6367], ["O", 0.1607, 0.3358, 0.6387], ["O", 0.1911, 0.4249, 0.7438], ["N", 0.0855, 0.7776, 0.7987], ["O", 0.1937, 0.7062, 0.7394], ["Ti", 0.7249, 0.9509, 0.8248], ["Zn", 0.7264, 0.3048, 0.7281], ["O", 0.3107, 0.1624, 0.637], ["O", 0.2543, 0.0134, 0.8535], ["O", 0.8197, 0.8411, 0.9114], ["O", 0.6946, 0.495, 0.8591], ["Zn", 0.2872, 0.4691, 0.9487], ["Zn", 0.6462, 0.3934, 0.7908], ["O", 0.2392, 0.5404, 0.9135], ["Ti", 0.8465, 0.5023, 0.9408], ["Ti", 0.4181, 0.1654, 0.8724], ["O", 0.5271, 0.25, 0.7375], ["N", 0.4806, 0.2188, 0.799], ["O", 0.3405, 0.8357, 0.9162], ["Ti", 0.8032, 0.6651, 0.8412], ["O", 0.5045, 0.005, 0.9644], ["Zn", 0.5294, 0.0805, 0.8174], ["O", 0.1283, 0.5082, 0.6851], ["O", 0.1925, 0.1352, 0.7901], ["O", 0.0051, 0.6645, 0.9165], ["Ti", 0.3952, 0.2508, 0.7066], ["Zn", 0.3483, 0.5081, 0.6575], ["O", 0.9999, 0.5061, 0.9644], ["Ti", 0.4932, 0.8359, 0.6657], ["Zn", 0.8482, 0.2458, 0.779], ["Zn", 0.3231, 0.227, 0.8225], ["Zn", 0.9721, 0.8258, 0.9382], ["O", 0.8164, 0.4129, 0.7676], ["Ti", 0.4093, 0.7323, 0.8272], ["O", 0.8458, 0.8976, 0.8018], ["Ti", 0.7042, 0.7278, 0.7809], ["O", 0.6729, 0.3355, 0.6367], ["N", 0.337, 0.1755, 0.9618], ["Ti", 0.2015, 0.8557, 0.7164], ["Zn", 0.0349, 0.9356, 0.7857], ["O", 0.1712, 0.841, 0.9638], ["Ti", 0.722, 0.904, 0.8878], ["Zn", 0.1565, 0.1684, 0.6626], ["Zn", 0.7556, 0.3515, 0.8647], ["Zn", 0.1685, 0.1929, 0.955], ["Zn", 0.6583, 0.667, 0.937], ["N", 0.7603, 0.077, 0.908], ["O", 0.8166, 0.9003, 0.7022], ["O", 0.4442, 0.6953, 0.6954], ["Zn", 0.2559, 0.585, 0.719], ["N", 0.6776, 0.3397, 0.961], ["O", 0.7897, 0.3857, 0.9083], ["O", 0.6638, 0.0193, 0.6837], ["N", 0.3951, 0.3227, 0.8589], ["Zn", 0.4979, 0.8417, 0.9434], ["O", 0.4852, 0.5086, 0.9641], ["Ti", 0.8394, 0.7501, 0.7166], ["N", 0.351, 0.6827, 0.6394], ["O", 0.3285, 0.6656, 0.9657], ["Zn", 0.7089, 0.1974, 0.9342], ["O", 0.3871, 0.4018, 0.6904], ["O", 0.2375, 0.6116, 0.8031], ["O", 0.039, 0.2925, 0.7938], ["O", 0.3997, 0.5986, 0.8584], ["O", 0.8982, 0.7768, 0.7561], ["O", 0.565, 0.7619, 0.8025], ["O", 0.7793, 0.1596, 0.7396], ["O", 0.9956, 0.1038, 0.7439], ["Zn", 0.1768, 0.6734, 0.6576], ["Zn", 0.5061, 0.3313, 0.9397], ["Ti", 0.1403, 0.266, 0.7626], ["O", 0.9917, 0.9937, 0.6393], ["Zn", 0.1709, 0.6808, 0.9396], ["N", 0.8164, 0.6524, 0.9603], ["O", 0.5241, 0.2058, 0.6838], ["O", 0.833, 0.1835, 0.6375], ["O", 0.6616, 0.8351, 0.9641], ["O", 0.1602, 0.8333, 0.6372], ["Zn", 0.9899, 0.8157, 0.6597], ["Ti", 0.1846, 0.8332, 0.8389], ["Ti", 0.3536, 0.696, 0.8919], ["O", 0.7075, 0.5803, 0.697], ["O", 0.5399, 0.4929, 0.9095], ["O", 0.2795, 0.961, 0.7535], ["O", 0.5413, 0.7616, 0.9073], ["O", 0.5088, 0.5022, 0.6369], ["N", 0.7326, 0.5927, 0.8015], ["N", 0.9599, 0.3988, 0.8579], ["Ti", 0.8665, 0.0867, 0.7167], ["O", 0.3199, 0.8583, 0.6868], ["O", 0.8212, 0.3237, 0.6874], ["Zn", 0.8219, 0.9991, 0.6589], ["O", 0.9897, 0.1911, 0.6849], ["Zn", 0.5287, 0.5823, 0.7103], ["Zn", 0.3387, 0.0206, 0.6587], ["Zn", 0.3427, 0.0108, 0.9408], ["O", 0.9912, 0.728, 0.8545], ["O", 0.8511, 0.0294, 0.8557], ["O", 0.6273, 0.6731, 0.7452], ["O", 0.7165, 0.0969, 0.8064]]}, "structure_after_r2scan": {"lattice_angstrom": [[9.228, 5.328, 0.0], [-9.228, 5.328, 0.0], [0.0, 0.0, 45.586]], "sites_fractional": [["Si", 0.999, 0.498, 0.6008], ["Si", 0.1668, 0.8326, 0.6007], ["Si", 0.9988, 0.998, 0.6018], ["Si", 0.1659, 0.3332, 0.6018], ["Si", 0.3374, 0.669, 0.6016], ["Si", 0.3306, 0.1661, 0.6013], ["Si", 0.5023, 0.499, 0.6013], ["Si", 0.6624, 0.8314, 0.6019], ["Si", 0.5002, 0.9995, 0.6015], ["Si", 0.6673, 0.3317, 0.6006], ["Si", 0.8333, 0.6662, 0.6009], ["Si", 0.8332, 0.1689, 0.6009], ["C", 0.167, 0.6658, 0.5877], ["C", 0.3329, 0.9998, 0.5875], ["C", 0.1638, 0.1659, 0.5878], ["C", 0.3338, 0.499, 0.5881], ["C", 0.5004, 0.834, 0.5868], ["C", 0.4996, 0.3314, 0.5875], ["C", 0.667, 0.6674, 0.5876], ["C", 0.8322, 0.9992, 0.5887], ["C", 0.6667, 0.1658, 0.587], ["C", 0.8333, 0.4997, 0.5872], ["C", 0.0002, 0.8335, 0.5876], ["C", 0.0003, 0.3328, 0.5872], ["Si", 0.167, 0.6666, 0.5462], ["Si", 0.3335, 0.0, 0.5462], ["Si", 0.1659, 0.1666, 0.5462], ["Si", 0.3334, 0.4998, 0.5464], ["Si", 0.5002, 0.8335, 0.5459], ["Si", 0.4999, 0.3329, 0.5461], ["Si", 0.6666, 0.667, 0.5462], ["Si", 0.8331, 0.9998, 0.5465], ["Si", 0.6665, 0.1664, 0.5459], ["Si", 0.8333, 0.5, 0.5459], ["Si", 0.0001, 0.8336, 0.546], ["Si", 0.0002, 0.3332, 0.546], ["C", 0.1667, 0.5, 0.5322], ["C", 0.3333, 0.8333, 0.5322], ["C", 0.1667, 1.0, 0.5322], ["C", 0.3333, 0.3333, 0.5322], ["C", 0.5, 0.6667, 0.5322], ["C", 0.5, 0.1667, 0.5322], ["C", 0.6667, 0.5, 0.5322], ["C", 0.8333, 0.8333, 0.5322], ["C", 0.6667, 1.0, 0.5322], ["C", 0.8333, 0.3333, 0.5322], ["C", 0.0, 0.6667, 0.5322], ["C", 0.0, 0.1667, 0.5322], ["Si", 0.1667, 0.5, 0.4907], ["Si", 0.3333, 0.8333, 0.4907], ["Si", 0.1667, 1.0, 0.4907], ["Si", 0.3333, 0.3333, 0.4907], ["Si", 0.5, 0.6667, 0.4907], ["Si", 0.5, 0.1667, 0.4907], ["Si", 0.6667, 0.5, 0.4907], ["Si", 0.8333, 0.8333, 0.4907], ["Si", 0.6667, 1.0, 0.4907], ["Si", 0.8333, 0.3333, 0.4907], ["Si", 0.0, 0.6667, 0.4907], ["Si", 0.0, 0.1667, 0.4907], ["C", 0.1667, 0.6667, 0.4768], ["C", 0.3333, 0.0, 0.4768], ["C", 0.1667, 0.1667, 0.4768], ["C", 0.3333, 0.5, 0.4768], ["C", 0.5, 0.8333, 0.4768], ["C", 0.5, 0.3333, 0.4768], ["C", 0.6667, 0.6667, 0.4768], ["C", 0.8333, 0.0, 0.4768], ["C", 0.6667, 0.1667, 0.4768], ["C", 0.8333, 0.5, 0.4768], ["C", 0.0, 0.8333, 0.4768], ["C", 0.0, 0.3333, 0.4768], ["Si", 0.1667, 0.6667, 0.4354], ["Si", 0.3333, 0.0, 0.4354], ["Si", 0.1667, 0.1667, 0.4354], ["Si", 0.3333, 0.5, 0.4354], ["Si", 0.5, 0.8333, 0.4354], ["Si", 0.5, 0.3333, 0.4354], ["Si", 0.6667, 0.6667, 0.4354], ["Si", 0.8333, 0.0, 0.4354], ["Si", 0.6667, 0.1667, 0.4354], ["Si", 0.8333, 0.5, 0.4354], ["Si", 0.0, 0.8333, 0.4354], ["Si", 0.0, 0.3333, 0.4354], ["C", 1.0, 0.5, 0.4218], ["C", 0.1667, 0.8333, 0.4218], ["C", 0.0, 0.0, 0.4218], ["C", 0.1667, 0.3333, 0.4218], ["C", 0.3333, 0.6667, 0.4218], ["C", 0.3333, 0.1667, 0.4218], ["C", 0.5, 0.5, 0.4218], ["C", 0.6667, 0.8333, 0.4218], ["C", 0.5, 1.0, 0.4218], ["C", 0.6667, 0.3333, 0.4218], ["C", 0.8333, 0.6667, 0.4218], ["C", 0.8333, 0.1667, 0.4218], ["Si", 1.0, 0.5, 0.3802], ["Si", 0.1667, 0.8333, 0.3802], ["Si", 0.0, 0.0, 0.3802], ["Si", 0.1667, 0.3333, 0.3802], ["Si", 0.3333, 0.6667, 0.3802], ["Si", 0.3333, 0.1667, 0.3802], ["Si", 0.5, 0.5, 0.3802], ["Si", 0.6667, 0.8333, 0.3802], ["Si", 0.5, 1.0, 0.3802], ["Si", 0.6667, 0.3333, 0.3802], ["Si", 0.8333, 0.6667, 0.3802], ["Si", 0.8333, 0.1667, 0.3802], ["C", 0.1667, 0.6667, 0.3664], ["C", 0.3333, 0.0, 0.3664], ["C", 0.1667, 0.1667, 0.3664], ["C", 0.3333, 0.5, 0.3664], ["C", 0.5, 0.8333, 0.3664], ["C", 0.5, 0.3333, 0.3664], ["C", 0.6667, 0.6667, 0.3664], ["C", 0.8333, 0.0, 0.3664], ["C", 0.6667, 0.1667, 0.3664], ["C", 0.8333, 0.5, 0.3664], ["C", 0.0, 0.8333, 0.3664], ["C", 0.0, 0.3333, 0.3664], ["H", 0.1667, 0.6667, 0.3429], ["H", 0.3333, 0.0, 0.3429], ["H", 0.1667, 0.1667, 0.3429], ["H", 0.3333, 0.5, 0.3429], ["H", 0.5, 0.8333, 0.3429], ["H", 0.5, 0.3333, 0.3429], ["H", 0.6667, 0.6667, 0.3429], ["H", 0.8333, 0.0, 0.3429], ["H", 0.6667, 0.1667, 0.3429], ["H", 0.8333, 0.5, 0.3429], ["H", 0.0, 0.8333, 0.3429], ["H", 0.0, 0.3333, 0.3429], ["Si", 0.9993, 0.5004, 0.0004], ["Si", 0.1668, 0.8348, 0.9995], ["Si", 0.9987, 0.9977, 0.999], ["Si", 0.1679, 0.3359, 0.0009], ["Si", 0.3322, 0.6676, 0.0015], ["Si", 0.3364, 0.1677, 0.999], ["Si", 0.4986, 0.5013, 0.9999], ["Si", 0.666, 0.8325, 0.0001], ["Si", 0.5019, 0.0008, 0.0002], ["Si", 0.6686, 0.3325, 0.9986], ["Si", 0.8285, 0.6616, 0.9979], ["Si", 0.8328, 0.1658, 0.9994], ["C", 0.1656, 0.6677, 0.0139], ["C", 0.334, 0.0004, 0.0134], ["C", 0.167, 0.1662, 0.0136], ["C", 0.3337, 0.5015, 0.0147], ["C", 0.5003, 0.8337, 0.014], ["C", 0.5014, 0.335, 0.0132], ["C", 0.6661, 0.6662, 0.0134], ["C", 0.8329, 0.9995, 0.0136], ["C", 0.6672, 0.1665, 0.0138], ["C", 0.8329, 0.4993, 0.0137], ["C", 0.9976, 0.8307, 0.0126], ["C", 0.9995, 0.3333, 0.0134], ["Si", 0.1662, 0.6671, 0.0553], ["Si", 0.3335, 0.0002, 0.0549], ["Si", 0.1666, 0.1667, 0.0551], ["Si", 0.3332, 0.4998, 0.0557], ["Si", 0.5002, 0.8335, 0.0553], ["Si", 0.5005, 0.3335, 0.0548], ["Si", 0.6668, 0.6663, 0.0549], ["Si", 0.8334, 0.9998, 0.0551], ["Si", 0.6669, 0.1669, 0.055], ["Si", 0.833, 0.5, 0.0549], ["Si", 0.9991, 0.8325, 0.0546], ["Si", 1.0, 0.3332, 0.0551], ["C", 0.1667, 0.5, 0.0689], ["C", 0.3333, 0.8333, 0.0689], ["C", 0.1667, 1.0, 0.0689], ["C", 0.3333, 0.3333, 0.0689], ["C", 0.5, 0.6667, 0.0689], ["C", 0.5, 0.1667, 0.0689], ["C", 0.6667, 0.5, 0.0689], ["C", 0.8333, 0.8333, 0.0689], ["C", 0.6667, 1.0, 0.0689], ["C", 0.8333, 0.3333, 0.0689], ["C", 0.0, 0.6667, 0.0689], ["C", 0.0, 0.1667, 0.0689], ["Si", 0.1667, 0.5, 0.1105], ["Si", 0.3333, 0.8333, 0.1105], ["Si", 0.1667, 1.0, 0.1105], ["Si", 0.3333, 0.3333, 0.1105], ["Si", 0.5, 0.6667, 0.1105], ["Si", 0.5, 0.1667, 0.1105], ["Si", 0.6667, 0.5, 0.1105], ["Si", 0.8333, 0.8333, 0.1105], ["Si", 0.6667, 1.0, 0.1105], ["Si", 0.8333, 0.3333, 0.1105], ["Si", 0.0, 0.6667, 0.1105], ["Si", 0.0, 0.1667, 0.1105], ["C", 0.1667, 0.6667, 0.1243], ["C", 0.3333, 0.0, 0.1243], ["C", 0.1667, 0.1667, 0.1243], ["C", 0.3333, 0.5, 0.1243], ["C", 0.5, 0.8333, 0.1243], ["C", 0.5, 0.3333, 0.1243], ["C", 0.6667, 0.6667, 0.1243], ["C", 0.8333, 0.0, 0.1243], ["C", 0.6667, 0.1667, 0.1243], ["C", 0.8333, 0.5, 0.1243], ["C", 0.0, 0.8333, 0.1243], ["C", 0.0, 0.3333, 0.1243], ["Si", 0.1667, 0.6667, 0.1657], ["Si", 0.3333, 0.0, 0.1657], ["Si", 0.1667, 0.1667, 0.1657], ["Si", 0.3333, 0.5, 0.1657], ["Si", 0.5, 0.8333, 0.1657], ["Si", 0.5, 0.3333, 0.1657], ["Si", 0.6667, 0.6667, 0.1657], ["Si", 0.8333, 0.0, 0.1657], ["Si", 0.6667, 0.1667, 0.1657], ["Si", 0.8333, 0.5, 0.1657], ["Si", 0.0, 0.8333, 0.1657], ["Si", 0.0, 0.3333, 0.1657], ["C", 1.0, 0.5, 0.1794], ["C", 0.1667, 0.8333, 0.1794], ["C", 0.0, 0.0, 0.1794], ["C", 0.1667, 0.3333, 0.1794], ["C", 0.3333, 0.6667, 0.1794], ["C", 0.3333, 0.1667, 0.1794], ["C", 0.5, 0.5, 0.1794], ["C", 0.6667, 0.8333, 0.1794], ["C", 0.5, 1.0, 0.1794], ["C", 0.6667, 0.3333, 0.1794], ["C", 0.8333, 0.6667, 0.1794], ["C", 0.8333, 0.1667, 0.1794], ["Si", 1.0, 0.5, 0.2209], ["Si", 0.1667, 0.8333, 0.2209], ["Si", 0.0, 0.0, 0.2209], ["Si", 0.1667, 0.3333, 0.2209], ["Si", 0.3333, 0.6667, 0.2209], ["Si", 0.3333, 0.1667, 0.2209], ["Si", 0.5, 0.5, 0.2209], ["Si", 0.6667, 0.8333, 0.2209], ["Si", 0.5, 1.0, 0.2209], ["Si", 0.6667, 0.3333, 0.2209], ["Si", 0.8333, 0.6667, 0.2209], ["Si", 0.8333, 0.1667, 0.2209], ["C", 0.1667, 0.6667, 0.2348], ["C", 0.3333, 0.0, 0.2348], ["C", 0.1667, 0.1667, 0.2348], ["C", 0.3333, 0.5, 0.2348], ["C", 0.5, 0.8333, 0.2348], ["C", 0.5, 0.3333, 0.2348], ["C", 0.6667, 0.6667, 0.2348], ["C", 0.8333, 0.0, 0.2348], ["C", 0.6667, 0.1667, 0.2348], ["C", 0.8333, 0.5, 0.2348], ["C", 0.0, 0.8333, 0.2348], ["C", 0.0, 0.3333, 0.2348], ["H", 0.1667, 0.6667, 0.2582], ["H", 0.3333, 0.0, 0.2582], ["H", 0.1667, 0.1667, 0.2582], ["H", 0.3333, 0.5, 0.2582], ["H", 0.5, 0.8333, 0.2582], ["H", 0.5, 0.3333, 0.2582], ["H", 0.6667, 0.6667, 0.2582], ["H", 0.8333, 0.0, 0.2582], ["H", 0.6667, 0.1667, 0.2582], ["H", 0.8333, 0.5, 0.2582], ["H", 0.0, 0.8333, 0.2582], ["H", 0.0, 0.3333, 0.2582], ["O", 0.8352, 0.6654, 0.6367], ["Zn", 0.6744, 0.4949, 0.6573], ["Zn", 0.891, 0.2017, 0.8776], ["N", 0.3793, 0.8618, 0.8114], ["O", 0.8296, 0.161, 0.9638], ["Zn", 0.9262, 0.5943, 0.7795], ["Ti", 0.9867, 0.3484, 0.6667], ["O", 0.7134, 0.7262, 0.8597], ["O", 0.5785, 0.8698, 0.8523], ["N", 0.0041, 0.0053, 0.9607], ["Ti", 0.5369, 0.4954, 0.8711], ["Zn", 0.085, 0.4179, 0.8239], ["Zn", 0.0241, 0.5657, 0.8801], ["O", 0.4726, 0.1484, 0.9125], ["O", 0.3289, 0.2596, 0.7457], ["Ti", 0.2517, 0.7494, 0.7808], ["Ti", 0.6502, 0.1626, 0.6632], ["O", 0.6536, 0.8364, 0.6383], ["Ti", 0.3841, 0.1379, 0.7658], ["O", 0.5969, 0.1626, 0.8565], ["Zn", 0.8451, 0.014, 0.941], ["N", 0.0304, 0.7772, 0.6996], ["O", 0.246, 0.0831, 0.6937], ["N", 0.5046, 0.0028, 0.6392], ["O", 0.2527, 0.7003, 0.8598], ["O", 0.0031, 0.4913, 0.6367], ["O", 0.1619, 0.3323, 0.6386], ["O", 0.1813, 0.3936, 0.7416], ["N", 0.0989, 0.7545, 0.7979], ["O", 0.21, 0.6895, 0.7389], ["Ti", 0.7402, 0.9292, 0.8258], ["Zn", 0.7345, 0.2826, 0.7281], ["O", 0.3129, 0.1578, 0.6368], ["O", 0.2757, 0.9966, 0.8529], ["O", 0.8372, 0.8599, 0.9135], ["O", 0.7091, 0.4907, 0.8576], ["Zn", 0.2795, 0.4625, 0.9502], ["Zn", 0.6555, 0.371, 0.7911], ["O", 0.2418, 0.5224, 0.9127], ["Ti", 0.85, 0.4969, 0.9403], ["Ti", 0.4367, 0.1447, 0.8736], ["O", 0.5359, 0.2306, 0.7377], ["N", 0.4931, 0.1938, 0.7995], ["O", 0.3459, 0.8189, 0.9148], ["Ti", 0.8202, 0.6674, 0.8399], ["O", 0.5034, 0.9984, 0.9641], ["Zn", 0.5466, 0.0588, 0.8175], ["O", 0.1355, 0.4991, 0.6844], ["O", 0.2046, 0.1136, 0.7909], ["O", 0.0074, 0.6555, 0.9159], ["Ti", 0.4036, 0.2449, 0.7074], ["Zn", 0.3518, 0.5051, 0.658], ["O", 0.0006, 0.5028, 0.9642], ["Ti", 0.4963, 0.8303, 0.6657], ["Zn", 0.8624, 0.2285, 0.7792], ["Zn", 0.3352, 0.198, 0.824], ["Zn", 0.977, 0.8205, 0.9398], ["O", 0.8269, 0.3915, 0.7675], ["Ti", 0.4236, 0.7091, 0.8268], ["O", 0.8614, 0.86, 0.8076], ["Ti", 0.7176, 0.7052, 0.7805], ["O", 0.6746, 0.3294, 0.6365], ["N", 0.3338, 0.1721, 0.9611], ["Ti", 0.2132, 0.8396, 0.7172], ["Zn", 0.0482, 0.9142, 0.7864], ["O", 0.1694, 0.8385, 0.963], ["Ti", 0.7225, 0.8947, 0.8876], ["Zn", 0.1618, 0.1638, 0.6623], ["Zn", 0.7669, 0.3478, 0.864], ["Zn", 0.1676, 0.1972, 0.9549], ["Zn", 0.6541, 0.6584, 0.9381], ["N", 0.7517, 0.066, 0.9081], ["O", 0.8265, 0.8897, 0.7021], ["O", 0.4486, 0.6842, 0.6949], ["Zn", 0.2625, 0.5611, 0.7185], ["N", 0.6766, 0.3341, 0.9609], ["O", 0.7946, 0.3774, 0.9083], ["O", 0.663, 0.0082, 0.6827], ["N", 0.4131, 0.3011, 0.8606], ["Zn", 0.4999, 0.8351, 0.943], ["O", 0.4835, 0.5035, 0.964], ["Ti", 0.8552, 0.7409, 0.7161], ["N", 0.3525, 0.6789, 0.6392], ["O", 0.3265, 0.6603, 0.9654], ["Zn", 0.6887, 0.1852, 0.9324], ["O", 0.3966, 0.3969, 0.6911], ["O", 0.2542, 0.5892, 0.8029], ["O", 0.0527, 0.2758, 0.7944], ["O", 0.4156, 0.581, 0.8586], ["O", 0.9037, 0.7628, 0.7563], ["O", 0.5813, 0.7432, 0.8037], ["O", 0.7952, 0.1421, 0.7396], ["O", 0.0135, 0.0812, 0.7451], ["Zn", 0.1784, 0.6667, 0.6574], ["Zn", 0.5056, 0.3275, 0.9399], ["Ti", 0.1541, 0.2489, 0.7633], ["O", 0.9931, 0.9893, 0.639], ["Zn", 0.1746, 0.6779, 0.9391], ["N", 0.8168, 0.6469, 0.9599], ["O", 0.5313, 0.2025, 0.684], ["O", 0.8353, 0.1793, 0.6374], ["O", 0.6641, 0.833, 0.9639], ["O", 0.164, 0.8294, 0.6373], ["Zn", 0.9942, 0.8112, 0.6593], ["Ti", 0.2011, 0.8151, 0.8381], ["Ti", 0.361, 0.6762, 0.8918], ["O", 0.7187, 0.5761, 0.6965], ["O", 0.5584, 0.4824, 0.9098], ["O", 0.2886, 0.9437, 0.7534], ["O", 0.5494, 0.744, 0.9083], ["O", 0.5102, 0.4983, 0.6369], ["N", 0.7433, 0.5701, 0.8013], ["N", 0.9689, 0.3873, 0.8582], ["Ti", 0.8904, 0.0763, 0.7177], ["O", 0.3309, 0.8552, 0.6869], ["O", 0.8271, 0.3133, 0.6875], ["Zn", 0.8231, 0.9916, 0.6592], ["O", 0.9963, 0.1809, 0.6846], ["Zn", 0.5424, 0.5803, 0.7096], ["Zn", 0.3427, 0.0178, 0.6591], ["Zn", 0.3441, 0.0062, 0.942], ["O", 0.0039, 0.7151, 0.8529], ["O", 0.8601, 0.0209, 0.8572], ["O", 0.6232, 0.6447, 0.747], ["O", 0.7321, 0.0701, 0.8056]]}, "definitions": "The barrier for holes is the channel's valence edge less the insulator's, and that for electrons is the insulator's conduction edge less the channel's. By our own rule, the glass's valence edge passes over one filled level for every 20 anions, which in oxides usually puts it 0.2 to 0.7 eV under the highest, and with nitrogen can put it further. Its conduction edge passes over up to as many empty levels that are spread over fewer than ten atoms.", "run_times": ["r²SCAN and HSE06 on the channel's crystal (8 atoms): 8 s on 16 vCPUs (Intel Xeon).", "melt, quench and vibrations of the glass with PET-MAD, 6 runs (125 atoms): 2,116 to 4,149 s each on 4 vCPUs (AMD EPYC).", "r²SCAN relaxation of the glass in the DFT code, 6 runs (125 atoms): 330 to 1,389 s each on 16 vCPUs (AMD EPYC, Intel Xeon).", "levels of the glass in the DFT code, once with HSE06 and twice with dielectric-dependent PBE0, 6 runs (125 atoms): 456 to 1,159 s each on 16 vCPUs (AMD EPYC, Intel Xeon).", "melt and quench of the insulator on the channel with PET-MAD, 10 runs (293 atoms): 778 to 2,453 s each on 16 vCPUs (AMD EPYC, Intel Xeon).", "r²SCAN relaxation of the stack in the DFT code, 10 runs (389 atoms): 245 to 793 s each on 16 vCPUs (AMD EPYC, Intel Xeon)."]}